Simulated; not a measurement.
{"formula": "RuIr2Ga3", "space_group": "Cmmm", "property": "relaxed structure and formation energy", "method": {"name": "r²SCAN", "program": "our DFT code", "known_error": "On alloys and other crystals with few anions or none in our tests, it missed measured formation enthalpies by 0.05 eV per atom and volumes by 1.5% on average. Its competing phases and elements may have used any of our builds. Put on one zero, their energies agreed within 0.13 meV per atom in nine of ten, but about one magnetic run in fifty ended in another state."}, "notes": ["A learned potential took the relaxation's first steps, and DFT finished it. No distortion of lower symmetry was looked for, except any that an order of spins or orbitals brings, so the crystal may be unstable against one.", "The values with spin–orbit coupling rest on a further run, with no atom moved. All the others leave it out. In our tests on six compounds, our DFT code and VASP differed by 0.01 eV per atom on average in the coupling's effect on the formation energy.", "The hull is built from a list of measured and predicted phases of these elements, in the same method. Most of those were relaxed by a learned potential and then loosely by DFT, which in a few left the potential's cell as it was.", "In our tests the cohesive energies of 22 transition metals missed by 0.4 eV per atom on average, and a compound carries its elements' errors in proportion.", "The states at the Fermi level are averaged over about 0.1 eV.", "A label such as Ir1 counts that element's sites, in the structure's order.", "The formation energy is relative to hcp Ru, fcc Ir and α-Ga.", "Our list of phases has no other structure of this formula, so none was compared."], "values": {"formation_energy_eV_per_atom": -0.464, "energy_above_hull_meV_per_atom": 4, "cohesive_energy_eV_per_atom": 5.31, "band_gap_eV": 0.0, "states_at_fermi_level_per_eV_per_atom": 0.19, "unenhanced_sommerfeld_coefficient_mJ_per_K2_per_mol_of_atoms": 0.44, "density_g_per_cm3": 14.08, "volume_Å3_per_atom": 13.65, "magnetic_order": "none", "formation_energy_with_spin_orbit_eV_per_atom": -0.443, "band_gap_with_spin_orbit_eV": 0.0, "states_at_fermi_level_with_spin_orbit_per_eV_per_atom": 0.19, "dimensions_of_bonding": 3, "is_polar": false, "nearest_neighbours_Å": {"Ru–Ga": 2.58, "Ir–Ga": 2.59}, "neighbours": {"Ru": "8 Ga at 2.58 Å, 4 Ir (2 at 3.00 and 2 at 3.01 Å) and 2 Ru at 3.04 Å", "Ir1": "8 Ga (4 at 2.59 and 4 at 2.61 Å), 4 Ru at 3.00 Å and 2 Ir at 3.01 Å", "Ir2": "8 Ga (4 at 2.62 and 4 at 2.65 Å) and 6 Ir (4 at 3.00 and 2 at 3.01 Å)", "Ir3": "8 Ga (2 at 2.61, 2 at 2.62 and 4 at 2.63 Å), 4 Ir (2 at 3.00 and 2 at 3.04 Å) and 2 Ru at 3.01 Å", "Ga1": "2 Ru at 2.58 Å, 6 Ir (2 at 2.59, 2 at 2.61 and 2 at 2.62 Å) and 6 Ga (1 at 2.96, 4 at 3.03 and 1 at 3.07 Å)", "Ga2": "3 Ru at 2.58 Å, 5 Ir at 2.61 to 2.65 Å and 6 Ga at 2.93 to 3.09 Å"}, "lowest_mixture_of_other_formulas": [{"formula": "RuIr3Ga4", "space_group": "I4/mmm", "share_of_atoms": 0.667, "formation_energy_eV_per_atom": -0.472, "structure_is_by_analogy": true}, {"formula": "RuIrGa2", "space_group": "Fm-3m", "share_of_atoms": 0.333, "formation_energy_eV_per_atom": -0.46, "structure_is_from": "the Materials Project"}], "energy_above_that_mixture_meV_per_atom": 4}, "structure": {"cell": {"a": 4.257, "b": 12.779, "c": 6.023}, "sites": [["Ru", "4i", 0, 0.3349, 0], ["Ir", "2a", 0, 0, 0], ["Ir", "2d", 0, 0, 0.5], ["Ir", "4j", 0, 0.3348, 0.5], ["Ga", "4l", 0, 0.5, 0.2454], ["Ga", "8n", 0, 0.1688, 0.2433]], "relaxed_in": "r²SCAN", "before_relaxation": {"source": "a calculated one from the Alexandria database", "space_group": "Cmmm", "cell": {"a": 4.3, "b": 12.896, "c": 6.103}, "sites": [["Ru", "4i", 0, 0.3351, 0], ["Ir", "2a", 0, 0, 0], ["Ir", "2d", 0, 0, 0.5], ["Ir", "4j", 0, 0.3349, 0.5], ["Ga", "4l", 0, 0.5, 0.2453], ["Ga", "8n", 0, 0.1688, 0.2434]]}}, "notes_on_the_results": {"notes": ["The relaxed crystal is itself among the listed phases, one from Alexandria.", "No lower state came from starting with parallel spins."]}, "run_times": {"relaxation_and_ground_state": ["The learned potential PET-MAD, first guess at the structure, which DFT may not use (12 atoms): 13 s on 4 vCPUs (AMD EPYC).", "Our DFT code, r²SCAN single point, 5 runs (12 atoms): from 12 s (72 k-points, spin-polarised) to 26 s (540 k-points) on 4 vCPUs (AMD EPYC), summing to 96 s.", "Our DFT code, r²SCAN relaxation (12 atoms, 216 k-points, 4 steps): 11 s on 16 vCPUs (AMD EPYC).", "Our DFT code, r²SCAN single point with band energies (12 atoms, 270 k-points, bands at 220 k-points): 16 s on 16 vCPUs (AMD EPYC).", "Our DFT code, r²SCAN single point with density of states (12 atoms, 144 k-points, 1,152-point k-mesh for the density of states): 15 s on 16 vCPUs (AMD EPYC).", "Our DFT code, r²SCAN+SOC single point with density of states (12 atoms, 144 k-points, 1,152-point k-mesh for the density of states): 43 s on 16 vCPUs (AMD EPYC).", "Together these used 30 vCPU-minutes."]}}